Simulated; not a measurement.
{"material": "amorphous Mg₀.₉Ca₀.₁O₁ on 4H-SiC", "family": "amorphous insulators on GaN and silicon carbide", "design": {"channel": "4H-SiC", "host": "Mg", "guest": "Ca", "share": 0.1, "nitrogen": 0}, "what": "one cell of amorphous Mg₀.₉Ca₀.₁O₁", "formula": "Ca7Mg58O65", "method": "Quenched from the melt with the learned potential PET-MAD, which also gave the vibrations, and relaxed with its cell in r²SCAN (our DFT code). The gap with vibrations is from one snapshot, so its difference from the gap at rest is noisy. A gap is at Γ. It passes over one filled level for every 20 anions, and up to as many empty ones that are spread over fewer than ten atoms. The optical permittivity is from r²SCAN in VASP.", "check_against_measurements": {"summary": "Barriers for holes were compared with 18 photoemission values from three groups, mostly of simple oxides on GaN. A change of insulator within one group's values was 0.63 eV off, against 1.03 eV for predicting no change, but among the metal oxides alone it was hardly better than predicting no change. Barriers for electrons failed the same check (1.6 eV off, no better than no change), and oxynitrides, the interface's own dipole and the other properties are unchecked.", "properties": {"barrier for holes": {"bar": "missed, with an error in a change of 0.63 eV, where 0.5 was allowed and predicting no change gives 1.03", "least_change_taken_as_resolved": "0.65 eV"}}, "failed": {"barrier for electrons": "an error in a change of 1.63 eV, against a bar of 0.50 and 1.60 for predicting no change"}}, "known_limit": "Against 12 measured cases on GaN and SiC, ten of this method's conduction edges were within about 0.8 eV, as often high as low. MgO's was about 3 eV too low, and that of an oxide of Al and Ti 1.5 eV too high. So a change in the barrier for electrons between insulators was no better than predicting none.", "caveats": ["By our own rule, a cell is partly crystallised if its cations' strongest Bragg peak is over half a perfect crystal's. Glassy ones have 0.15 to 0.4 of it, and some lie between.", "The hybrid's gaps of these glasses can miss those of real films by about 2 eV either way. Silica's is 9.9 eV against a measured 8.9 (Afanas'ev and Stesmans, 2000), and MgO's barriers on GaN are 2.3 eV for holes and 0.1 for electrons, against a measured 1.2 and 2.8 (Supardan and colleagues, 2019)."], "quench_ps": 14.1, "partly_crystallised": false, "density_g_cm3": 2.992, "optical_permittivity_zz": 2.978, "gap_ev": {"r2scan": 3.443, "hse06": 4.387, "dielectric_dependent_pbe0": 5.919, "dielectric_dependent_pbe0_with_vibrations": 5.715}, "cations": {"Ca": {"anions_around": 6.0, "median_bond_angstrom": 2.348}, "Mg": {"anions_around": 4.69, "median_bond_angstrom": 2.034}}, "largest_force_left_ev_angstrom": 0.052, "structure_from_learned_potential": {"lattice_angstrom": [[11.424, 0.0, 0.0], [0.0, 11.424, 0.0], [0.0, 0.0, 11.424]], "sites_fractional": [["Mg", 0.1032, 0.9546, 0.0442], ["Mg", 0.1472, 0.2219, 0.1616], ["Mg", 0.8117, 0.3599, 0.8596], ["O", 0.3618, 0.997, 0.8365], ["O", 0.0753, 0.9072, 0.2092], ["Ca", 0.5721, 0.2978, 0.7779], ["Mg", 0.8182, 0.9129, 0.4572], ["Ca", 0.1448, 0.4979, 0.2719], ["O", 0.9911, 0.9584, 0.4856], ["O", 0.1208, 0.2801, 0.8155], ["Mg", 0.2522, 0.9241, 0.2486], ["Mg", 0.4682, 0.8434, 0.3653], ["Mg", 0.9562, 0.3835, 0.0841], ["O", 0.9117, 0.2264, 0.0516], ["O", 0.3504, 0.5105, 0.4448], ["O", 0.6375, 0.8889, 0.4125], ["O", 0.6892, 0.462, 0.811], ["Mg", 0.6066, 0.2443, 0.0607], ["Mg", 0.5977, 0.9774, 0.5696], ["O", 0.1597, 0.1193, 0.024], ["Ca", 0.4888, 0.5595, 0.3038], ["O", 0.1309, 0.6554, 0.1213], ["O", 0.5641, 0.104, 0.7091], ["O", 0.888, 0.7427, 0.2381], ["O", 0.9332, 0.8729, 0.7079], ["Mg", 0.3637, 0.0784, 0.1157], ["Mg", 0.3182, 0.6905, 0.1729], ["O", 0.9044, 0.484, 0.9538], ["Mg", 0.5366, 0.9044, 0.1386], ["Mg", 0.6325, 0.2589, 0.3008], ["O", 0.3196, 0.2188, 0.2092], ["O", 0.1972, 0.554, 0.8773], ["O", 0.7896, 0.2566, 0.3846], ["Mg", 0.4392, 0.2717, 0.5477], ["Mg", 0.2986, 0.4121, 0.7787], ["O", 0.3337, 0.5128, 0.1835], ["Mg", 0.2351, 0.4838, 0.0319], ["O", 0.3016, 0.7607, 0.8088], ["O", 0.361, 0.3874, 0.9546], ["Mg", 0.0566, 0.4603, 0.8153], ["Mg", 0.3936, 0.0708, 0.6876], ["O", 0.826, 0.7498, 0.5029], ["Mg", 0.7192, 0.4929, 0.1996], ["Mg", 0.582, 0.5672, 0.7501], ["O", 0.8544, 0.0198, 0.3126], ["O", 0.4412, 0.9916, 0.2552], ["O", 0.0236, 0.1854, 0.5628], ["Mg", 0.9779, 0.742, 0.807], ["Mg", 0.0273, 0.1735, 0.9269], ["Mg", 0.8901, 0.9449, 0.8622], ["O", 0.1225, 0.383, 0.1106], ["Ca", 0.2998, 0.1962, 0.907], ["Mg", 0.9373, 0.253, 0.6905], ["Mg", 0.7623, 0.4533, 0.63], ["O", 0.2883, 0.7762, 0.3171], ["Mg", 0.8668, 0.1735, 0.2187], ["O", 0.6283, 0.8445, 0.6836], ["O", 0.4746, 0.6993, 0.4735], ["Mg", 0.043, 0.0124, 0.3334], ["O", 0.3589, 0.2492, 0.7161], ["O", 0.8686, 0.4899, 0.4947], ["O", 0.5658, 0.6654, 0.8787], ["O", 0.9292, 0.1078, 0.7908], ["Mg", 0.2342, 0.4097, 0.504], ["O", 0.4745, 0.1486, 0.0065], ["Mg", 0.3905, 0.6196, 0.8689], ["O", 0.0681, 0.6446, 0.3959], ["Mg", 0.7039, 0.7362, 0.22], ["Ca", 0.9256, 0.6326, 0.0831], ["O", 0.0872, 0.3867, 0.423], ["Mg", 0.7413, 0.5871, 0.9168], ["Mg", 0.7903, 0.1059, 0.9979], ["O", 0.6999, 0.2384, 0.9219], ["O", 0.811, 0.7335, 0.853], ["O", 0.722, 0.9951, 0.8739], ["Mg", 0.014, 0.4939, 0.5846], ["O", 0.417, 0.9624, 0.5495], ["O", 0.924, 0.416, 0.7211], ["O", 0.9235, 0.9858, 0.0257], ["O", 0.5684, 0.3755, 0.5795], ["Mg", 0.3717, 0.8612, 0.9456], ["Mg", 0.1908, 0.7106, 0.9621], ["O", 0.6947, 0.1521, 0.1765], ["O", 0.7048, 0.6204, 0.0827], ["O", 0.535, 0.8782, 0.9742], ["O", 0.0354, 0.6342, 0.696], ["Mg", 0.3997, 0.3588, 0.1348], ["Mg", 0.3735, 0.1284, 0.3591], ["O", 0.4133, 0.545, 0.7166], ["O", 0.8901, 0.4642, 0.2231], ["Mg", 0.0084, 0.0202, 0.647], ["Mg", 0.9163, 0.3789, 0.3779], ["Mg", 0.4876, 0.5318, 0.5546], ["Mg", 0.2117, 0.9072, 0.7839], ["O", 0.0903, 0.8385, 0.9034], ["O", 0.5092, 0.7414, 0.2068], ["Mg", 0.6559, 0.8282, 0.8592], ["Mg", 0.287, 0.6757, 0.4513], ["Mg", 0.6536, 0.7104, 0.4748], ["O", 0.6584, 0.6042, 0.6105], ["O", 0.7027, 0.897, 0.1655], ["Mg", 0.2085, 0.6362, 0.7059], ["O", 0.5769, 0.3781, 0.186], ["Mg", 0.6784, 0.0119, 0.2889], ["O", 0.3618, 0.6926, 0.0145], ["Mg", 0.8873, 0.1287, 0.4595], ["Mg", 0.1856, 0.2106, 0.6612], ["Mg", 0.8693, 0.6243, 0.3841], ["Mg", 0.7444, 0.0992, 0.7335], ["Mg", 0.2445, 0.9449, 0.5219], ["O", 0.7579, 0.0577, 0.5529], ["Mg", 0.1289, 0.2146, 0.423], ["O", 0.6879, 0.6041, 0.3327], ["O", 0.2156, 0.0373, 0.3764], ["Mg", 0.5405, 0.6934, 0.0419], ["O", 0.2309, 0.7732, 0.5806], ["Mg", 0.0678, 0.7473, 0.2605], ["Mg", 0.5433, 0.0373, 0.8866], ["Mg", 0.8774, 0.9078, 0.1728], ["Ca", 0.0253, 0.7697, 0.5473], ["O", 0.5348, 0.1869, 0.4233], ["O", 0.0271, 0.1837, 0.2896], ["O", 0.1872, 0.0298, 0.6661], ["O", 0.2813, 0.243, 0.4944], ["O", 0.2854, 0.922, 0.0809], ["Ca", 0.4375, 0.7892, 0.6549], ["O", 0.7622, 0.2655, 0.6767], ["Mg", 0.7784, 0.7562, 0.6701], ["O", 0.1807, 0.4595, 0.6546], ["Mg", 0.6763, 0.228, 0.5324]]}, "structure_after_r2scan": {"lattice_angstrom": [[11.055, -0.297, 0.072], [-0.297, 11.997, -0.025], [0.072, -0.025, 11.433]], "sites_fractional": [["Mg", 0.1109, 0.9525, 0.0468], ["Mg", 0.1601, 0.2262, 0.1596], ["Mg", 0.8074, 0.3664, 0.8558], ["O", 0.3767, 0.9561, 0.8029], ["O", 0.0818, 0.9081, 0.2111], ["Ca", 0.5701, 0.2791, 0.77], ["Mg", 0.8292, 0.9064, 0.447], ["Ca", 0.1464, 0.5048, 0.2886], ["O", 0.0058, 0.9504, 0.4862], ["O", 0.1408, 0.2575, 0.798], ["Mg", 0.2683, 0.9245, 0.2398], ["Mg", 0.4716, 0.8535, 0.3758], ["Mg", 0.9546, 0.389, 0.0921], ["O", 0.9263, 0.2313, 0.057], ["O", 0.3199, 0.5342, 0.4365], ["O", 0.6513, 0.8815, 0.4054], ["O", 0.6801, 0.4566, 0.8049], ["Mg", 0.6124, 0.2323, 0.0493], ["Mg", 0.6166, 0.9616, 0.5773], ["O", 0.1809, 0.1213, 0.0238], ["Ca", 0.4819, 0.5782, 0.3118], ["O", 0.1367, 0.644, 0.1494], ["O", 0.5799, 0.0855, 0.702], ["O", 0.8893, 0.7475, 0.2505], ["O", 0.0183, 0.8932, 0.7473], ["Mg", 0.3612, 0.0845, 0.0937], ["Mg", 0.3191, 0.6893, 0.1797], ["O", 0.8916, 0.4891, 0.9644], ["Mg", 0.5376, 0.8964, 0.127], ["Mg", 0.6454, 0.254, 0.288], ["O", 0.3435, 0.219, 0.1972], ["O", 0.1766, 0.5448, 0.8983], ["O", 0.8008, 0.2447, 0.3779], ["Mg", 0.4395, 0.2839, 0.5443], ["Mg", 0.2305, 0.4083, 0.8067], ["O", 0.3512, 0.5146, 0.1785], ["Mg", 0.2349, 0.4828, 0.047], ["O", 0.2504, 0.7573, 0.8291], ["O", 0.3445, 0.3822, 0.9511], ["Mg", 0.0099, 0.5155, 0.833], ["Mg", 0.4051, 0.0544, 0.6689], ["O", 0.8241, 0.7518, 0.5156], ["Mg", 0.7134, 0.5001, 0.1958], ["Mg", 0.5488, 0.5384, 0.7469], ["O", 0.8649, 0.018, 0.3074], ["O", 0.4656, 0.9934, 0.2471], ["O", 0.0336, 0.1804, 0.5613], ["Mg", 0.9731, 0.7533, 0.8266], ["Mg", 0.0364, 0.1665, 0.9352], ["Mg", 0.9056, 0.9647, 0.8594], ["O", 0.1251, 0.3826, 0.1335], ["Ca", 0.3126, 0.1992, 0.8886], ["Mg", 0.9798, 0.2572, 0.7032], ["Mg", 0.7202, 0.4452, 0.619], ["O", 0.2817, 0.7855, 0.3177], ["Mg", 0.8828, 0.168, 0.2177], ["O", 0.6322, 0.8365, 0.6858], ["O", 0.4661, 0.7091, 0.4712], ["Mg", 0.0642, 0.0149, 0.3344], ["O", 0.3813, 0.2162, 0.6992], ["O", 0.8488, 0.4957, 0.5041], ["O", 0.5493, 0.635, 0.8824], ["O", 0.9353, 0.1147, 0.7855], ["Mg", 0.2237, 0.4254, 0.5187], ["O", 0.482, 0.1373, 0.9772], ["Mg", 0.3689, 0.624, 0.8719], ["O", 0.0706, 0.656, 0.4135], ["Mg", 0.7026, 0.7404, 0.2207], ["Ca", 0.9247, 0.6432, 0.0903], ["O", 0.0672, 0.3975, 0.4379], ["Mg", 0.7209, 0.5843, 0.9145], ["Mg", 0.796, 0.107, 0.0005], ["O", 0.7155, 0.23, 0.9093], ["O", 0.7985, 0.7252, 0.8379], ["O", 0.7322, 0.9937, 0.8719], ["Mg", 0.9974, 0.4929, 0.5968], ["O", 0.4347, 0.9492, 0.5312], ["O", 0.9329, 0.4034, 0.737], ["O", 0.943, 0.0076, 0.0202], ["O", 0.5233, 0.4115, 0.6104], ["Mg", 0.3612, 0.8526, 0.9367], ["Mg", 0.1724, 0.7003, 0.9832], ["O", 0.7024, 0.1442, 0.1665], ["O", 0.7004, 0.6251, 0.0841], ["O", 0.535, 0.8625, 0.9633], ["O", 0.0163, 0.6393, 0.7138], ["Mg", 0.4112, 0.3659, 0.1309], ["Mg", 0.3934, 0.1272, 0.3388], ["O", 0.3817, 0.596, 0.7062], ["O", 0.8823, 0.4667, 0.2305], ["Mg", 0.027, 0.0276, 0.6408], ["Mg", 0.8961, 0.3903, 0.3857], ["Mg", 0.4569, 0.5579, 0.5554], ["Mg", 0.208, 0.8934, 0.7438], ["O", 0.0279, 0.7847, 0.9831], ["O", 0.506, 0.7441, 0.2048], ["Mg", 0.6685, 0.8324, 0.8567], ["Mg", 0.2631, 0.6898, 0.4536], ["Mg", 0.6475, 0.7145, 0.4732], ["O", 0.6347, 0.606, 0.6103], ["O", 0.7125, 0.8918, 0.1528], ["Mg", 0.201, 0.6373, 0.7097], ["O", 0.5927, 0.3642, 0.1696], ["Mg", 0.6838, 0.0019, 0.2743], ["O", 0.3507, 0.6966, 0.018], ["Mg", 0.9011, 0.1243, 0.4519], ["Mg", 0.2121, 0.196, 0.6425], ["Mg", 0.8652, 0.6294, 0.3936], ["Mg", 0.7546, 0.1159, 0.7409], ["Mg", 0.2549, 0.9433, 0.5052], ["O", 0.7728, 0.0508, 0.5481], ["Mg", 0.121, 0.2447, 0.4239], ["O", 0.6834, 0.6096, 0.3335], ["O", 0.242, 0.0337, 0.3652], ["Mg", 0.5336, 0.6904, 0.0388], ["O", 0.2282, 0.7883, 0.5904], ["Mg", 0.0759, 0.7533, 0.2721], ["Mg", 0.5443, 0.0178, 0.8675], ["Mg", 0.8937, 0.9061, 0.1673], ["Ca", 0.0209, 0.774, 0.564], ["O", 0.5378, 0.2056, 0.422], ["O", 0.0464, 0.1754, 0.2916], ["O", 0.2117, 0.0318, 0.6446], ["O", 0.2748, 0.2739, 0.4947], ["O", 0.292, 0.9285, 0.0708], ["Ca", 0.4352, 0.789, 0.6618], ["O", 0.7426, 0.2723, 0.656], ["Mg", 0.7495, 0.7175, 0.6719], ["O", 0.1661, 0.475, 0.6642], ["Mg", 0.6863, 0.1926, 0.5206]]}, "run_times": ["r²SCAN and HSE06 on the channel's crystal in our DFT code (8 atoms): 8 s on 16 vCPUs (Intel Xeon).", "melt, quench and vibrations of the glass with PET-MAD, 6 runs (130 atoms): 2,389 to 3,656 s each on 4 vCPUs (AMD EPYC).", "r²SCAN relaxation of the glass in our DFT code, 6 runs (130 atoms): 219 to 812 s each on 16 vCPUs (Intel Xeon).", "levels of the glass in our DFT code, once with HSE06 and twice with dielectric-dependent PBE0, 6 runs (130 atoms): 384 to 831 s each on 16 vCPUs (Intel Xeon).", "melt and quench of the insulator on the channel with PET-MAD, 10 runs (300 atoms): 843 to 1,859 s each on 16 vCPUs (AMD EPYC, Intel Xeon).", "r²SCAN relaxation of the stack in our DFT code, 10 runs (396 atoms): 159 to 641 s each on 16 vCPUs (Intel Xeon)."]}